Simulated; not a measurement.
{"subject": "Diffusion of one Co adatom at a close-packed step of Ag(100)", "series": ["Adatoms at a close-packed step of Ag(100), in which the adatom changes", "Co adatoms at a close-packed step of metals' fcc (100) faces, in which the substrate's metal changes"], "substrate": "The cell has Ag₈₀ and one adatom, in 11.53 × 13.21 Å at 84°, and is 24.0 Å high. It was cut from the fcc crystal (a = 4.077 Å in r²SCAN+rVV10), with close-packed rows along x, and its lowest 40 atoms are held. The slab is the vicinal (9 1 1) face, whose straight steps have no kinks and lie only four or five rows apart. The clean slab was relaxed in each semilocal method, also from one random shake, which found nothing lower by over 0.02 eV. No other reconstruction was tried, whatever the real face does.", "method": {"r²SCAN+rVV10": "Plane-wave PAW in the DFT code, with a cutoff of 510 eV (the middle of a smooth one), 3 × 3 k-points centred on Γ, Gaussian smearing of 0.15 eV extrapolated to zero, and a dipole correction. Spin is collinear, with a free moment. Each site and saddle is converged to 0.03 eV/Å on DFT's own forces, and each saddle's DFT curvature along its path is negative or nearly zero, unless a doubt says otherwise. Forces had an SCF tolerance of 1e-6 eV an atom, which is looser than the default. Each energy had the default, and the program's search for lower electronic states.", "PBEsol": "Converged in the same way at its own lattice constant (-0.6%), with a cutoff of 420 eV. Its points began at r²SCAN+rVV10's, and it had no search of its own for other sites or paths.", "RPBE": "Converged in the same way at its own lattice constant (+3.3%), with a cutoff of 420 eV. Its points began at r²SCAN+rVV10's, and it had no search of its own for other sites or paths.", "search": "The learned potential PET-OMat-S v1.0.0, corrected to this case's 27 r²SCAN+rVV10 points, proposed the structures. From 19 unlike places it found 4 sites and traced 6 paths between sites, and 1 exchange with one surface atom, of which DFT followed the lowest if it came within about 0.6 eV of the hops. Every energy here is DFT's, but which sites a saddle joins, and the stability of each point in other directions, rest on that corrected potential.", "left_out": "The energies have no zero-point or thermal part, and no spin–orbit coupling. The cell is neutral, and the surface has no defects but those named."}, "known_errors": ["Against 5 measured barriers along steps, r²SCAN+rVV10's median error is 35% (0.27 eV), and against 10 measured Ehrlich–Schwoebel barriers it is 0.15 eV (120% of their mean size), with 0.68 eV the worst. PBEsol's are 39% and 136%, and RPBE's 30% and 98%. Always guessing the median measured value would err by 18% and 0.05 eV (44%), so both miss our marks. It was noticed afterwards that one measured descent probably counts from a trap at the step's brink. Counted so, r²SCAN+rVV10's median error falls to 0.10 eV (85%), which still misses. Real steps have kinks, at which descent can be easier. On flat faces, mostly of metals, r²SCAN+rVV10's barriers have a median error of 26% against 87 measurements, which misses our mark of 20%.", "Against 26 measured adsorption energies of metal atoms, nearly all on metals, r²SCAN+rVV10's median error is 26% (0.53 eV; always guessing the measured median gives 15%), and it binds too strongly in 21. That misses our mark of 10%.", "A harder search from other starts, begun on another potential, was made for 7 random cases of this sort (1 slower one had not ended, and may do worse). It changed none of 27 barriers by over 0.03 eV, and 1 more had a value in only one of the searches. Rearranged structures are only met by chance, and it met one over 0.1 eV below the usual search's lowest in none of those cases.", "In 4 random cases at steps, one more layer with a finer k-mesh and more vacuum changed barriers by a mean of 0.02 eV (4% of their mean size) and at most 0.05 eV, and adsorption energies by a mean of 0.01 eV (1% or less of their mean size) and at most 0.01 eV. It changed one case's Ehrlich–Schwoebel barriers by more, from +0.09 to -0.06 eV by a hop, and from -0.07 to -0.16 by exchange. Wider terraces weren't tried. "], "meanings": "An adsorption energy is from the clean slab and the free atom, and is negative where the atom binds. The terrace's hop runs along the step, between the first and second rows behind the edge's own. A barrier for descending counts from the lowest site at the brink, or from the terrace's if the brink has none. An Ehrlich–Schwoebel barrier is the descent's saddle less that of the terrace's hop. In an exchange the adatom takes the place of an atom of the edge, and pushes it out to the step's foot. Exchange on the terrace and along the foot isn't covered, though on some (100) faces it is the terrace's easier move.", "energies_eV": {"barrier for hopping on the terrace": {"r²SCAN+rVV10": 0.659, "PBEsol": 0.784, "RPBE": 0.564}, "barrier for hopping along the step's foot": {"r²SCAN+rVV10": 0.432, "PBEsol": 0.503, "RPBE": 0.368}, "barrier for descending by a hop": {"r²SCAN+rVV10": 0.901, "PBEsol": 1.032, "RPBE": 0.685}, "Ehrlich–Schwoebel barrier, by a hop": {"r²SCAN+rVV10": 0.305, "PBEsol": 0.297, "RPBE": 0.157}, "barrier for descending by exchange": {"r²SCAN+rVV10": 0.322, "PBEsol": 0.32, "RPBE": 0.206}, "Ehrlich–Schwoebel barrier, by exchange": {"r²SCAN+rVV10": -0.274, "PBEsol": -0.415, "RPBE": -0.323}, "energy at the step's foot, from the terrace": {"r²SCAN+rVV10": -0.378, "PBEsol": -0.377, "RPBE": -0.27}, "adsorption energy at the step's foot": {"r²SCAN+rVV10": -3.285, "PBEsol": -3.515, "RPBE": -2.378}}, "agreement_between_methods": ["The barrier for hopping along the step's foot spans 0.135 eV among these 3 methods, or 31% of their mean size.", "The adsorption energy at the step's foot spans 1.137 eV among these 3 methods, or 37% of their mean size.", "Of descent by a hop and descent by exchange, descent by exchange is lower in r²SCAN+rVV10, PBEsol and RPBE.", "They agree on the sign of each energy that more than one of them gives."], "rates_per_second": {"about": "At 25, 100, 250 and 400 °C, for crossing one copy of that saddle from the site that its barrier counts from, by transition-state theory with no tunnelling or recrossing. Every method takes r²SCAN+rVV10's prefactors, which treat the adatom alone, on a held slab, as a quantum harmonic oscillator. The prefactors haven't been checked against measurements, and an error of 0.1 eV in a barrier changes a rate 49-fold at 25 °C and 5.6-fold at 400 °C.", "hopping on the terrace": {"prefactor": "3.6e12, 3.5e12, 3.5e12, 3.5e12 (from vibrations of 3.8, 3.9 and 4.4 THz at the site, and 3.6 and 5.2 THz across the saddle)", "r²SCAN+rVV10": "2.6e1, 4.5e3, 1.6e6, 4.1e7", "PBEsol": "2.0e-1, 9.1e1, 9.9e4, 4.8e6", "RPBE": "1.0e3, 8.6e4, 1.3e7, 2.1e8", "fastest_over_slowest": "5.2e3, 9.4e2, 1.3e2, 44"}, "hopping along the step's foot": {"prefactor": "4.0e12, 4.0e12, 4.0e12, 4.0e12 (from vibrations of 3.6, 3.9 and 4.8 THz at the site, and 3.2 and 5.3 THz across the saddle)", "r²SCAN+rVV10": "2.0e5, 5.9e6, 2.7e8, 2.3e9", "PBEsol": "1.3e4, 6.4e5, 5.7e7, 6.8e8", "RPBE": "2.4e6, 4.3e7, 1.1e9, 7.0e9", "fastest_over_slowest": "1.9e2, 67, 20, 10"}, "descending by a hop": {"prefactor": "3.9e12, 3.8e12, 3.8e12, 3.8e12 (from vibrations of 3.9, 4.0 and 4.4 THz at the site, and 3.6 and 5.0 THz across the saddle)", "r²SCAN+rVV10": "2.3e-3, 2.6e0, 8.0e3, 6.9e5", "PBEsol": "1.4e-5, 4.4e-2, 4.4e2, 7.2e4", "RPBE": "1.0e1, 2.2e3, 9.6e5, 2.8e7", "fastest_over_slowest": "7.3e5, 4.9e4, 2.2e3, 4.0e2"}, "descending by exchange": {"prefactor": "3.6e12, 3.5e12, 3.5e12, 3.5e12 (assumed to be that for hopping on the terrace, so these rates may be tenfold off or more)", "r²SCAN+rVV10": "1.3e7, 1.6e8, 2.8e9, 1.4e10", "PBEsol": "1.4e7, 1.7e8, 2.9e9, 1.4e10", "RPBE": "1.2e9, 5.9e9, 3.7e10, 1.0e11", "fastest_over_slowest": "91, 37, 13, 7.4"}}, "sites_and_saddles_in_r²SCAN+rVV10": {"terrace site": {"nearest_neighbours_A": "1 Ag at 2.59, 3 Ag at 2.60", "distance_beyond_the_edge's_row_A": -4.27, "height_over_the_edge's_row_A": 1.64, "most_displaced_atom_of_the_slab": "Ag, by 0.06 Å", "adatom's_Bader_charge_e": 0.2, "adatom's_Hirshfeld_moment_muB": 2.15, "cell's_moment_muB": 2.14, "change_in_the_work_function_eV": -0.06, "atoms_around_the_adatom_A": "Co 0.00 0.00 0.00; Ag 1.47 -1.21 -1.76; Ag -1.48 -1.21 -1.76; Ag 1.48 1.69 -1.31; Ag -1.48 1.68 -1.32; Ag 0.00 0.57 -3.55"}, "saddle on the terrace": {"energy_over_the_terrace_site_eV": 0.659, "nearest_neighbours_A": "2 Ag at 2.50", "distance_beyond_the_edge's_row_A": -4.26, "height_over_the_edge's_row_A": 2.02, "most_displaced_atom_of_the_slab": "Ag, by 0.10 Å", "adatom's_Bader_charge_e": 0.15, "adatom's_Hirshfeld_moment_muB": 2.21, "cell's_moment_muB": 2.17, "change_in_the_work_function_eV": -0.13, "adatom's_rough_share_of_the_motion_along_the_path": 0.94, "atoms_around_the_adatom_A": "Co 0.00 0.00 0.00; Ag 0.00 -1.18 -2.21; Ag 0.00 1.78 -1.76; Ag -2.85 1.69 -1.68; Ag 2.86 1.68 -1.67; Ag -2.86 -1.12 -2.11; Ag 2.86 -1.13 -2.11"}, "site at the brink": {"energy_over_the_terrace_site_eV": 0.063, "nearest_neighbours_A": "2 Ag at 2.58, 2 Ag at 2.60", "distance_beyond_the_edge's_row_A": -1.41, "height_over_the_edge's_row_A": 1.58, "most_displaced_atom_of_the_slab": "Ag, by 0.06 Å", "adatom's_Bader_charge_e": 0.21, "adatom's_Hirshfeld_moment_muB": 2.14, "cell's_moment_muB": 2.19, "change_in_the_work_function_eV": -0.07, "atoms_around_the_adatom_A": "Co 0.00 0.00 0.00; Ag 1.48 -1.23 -1.71; Ag -1.49 -1.23 -1.71; Ag 1.48 1.69 -1.32; Ag -1.48 1.69 -1.32; Ag 0.00 0.58 -3.49"}, "saddle of the descent by a hop": {"energy_over_the_terrace_site_eV": 0.963, "nearest_neighbours_A": "2 Ag at 2.51", "distance_beyond_the_edge's_row_A": 0.62, "height_over_the_edge's_row_A": 1.9, "most_displaced_atom_of_the_slab": "Ag, by 0.06 Å", "adatom's_Bader_charge_e": 0.15, "adatom's_Hirshfeld_moment_muB": 2.25, "cell's_moment_muB": 2.27, "change_in_the_work_function_eV": -0.17, "adatom's_rough_share_of_the_motion_along_the_path": 0.98, "atoms_around_the_adatom_A": "Co 0.00 0.00 0.00; Ag 1.50 -0.32 -1.98; Ag -1.51 -0.33 -1.98; Ag 0.00 1.52 -3.58; Ag 1.44 -3.15 -2.35; Ag -1.45 -3.15 -2.35"}, "saddle of the descent by exchange": {"energy_over_the_terrace_site_eV": 0.385, "nearest_neighbours_A": "1 Ag at 2.48, 1 Ag at 2.51, 1 Ag at 2.54, 1 Ag at 2.63, 1 Ag at 2.69", "distance_beyond_the_edge's_row_A": -1.15, "height_over_the_edge's_row_A": 0.79, "most_displaced_atom_of_the_slab": "Ag, by 1.04 Å, with its neighbours 1 Co at 2.51, 1 Ag at 2.67, 1 Ag at 2.75, 1 Ag at 2.86 Å", "adatom's_Bader_charge_e": 0.23, "adatom's_Hirshfeld_moment_muB": 2.06, "cell's_moment_muB": 2.07, "change_in_the_work_function_eV": 0.02, "adatom's_rough_share_of_the_motion_along_the_path": 0.44, "atoms_around_the_adatom_A": "Co 0.00 0.00 0.00; Ag -1.19 -1.96 -0.94; Ag -1.13 2.22 -0.23; Ag 2.03 1.42 -0.57; Ag 1.87 -1.59 -0.95; Ag 0.44 0.18 -2.65; Ag -2.35 0.18 -2.64; Ag 0.48 3.06 -2.29; Ag -3.82 1.34 -0.60; Ag 0.42 -2.67 -3.18"}, "site at the step's foot": {"energy_over_the_terrace_site_eV": -0.378, "nearest_neighbours_A": "2 Ag at 2.58, 1 Ag at 2.67, 1 Ag at 2.68, 1 Ag at 2.75", "distance_beyond_the_edge's_row_A": 2.83, "height_over_the_edge's_row_A": -0.31, "most_displaced_atom_of_the_slab": "Ag, by 0.10 Å", "adatom's_Bader_charge_e": 0.23, "adatom's_Hirshfeld_moment_muB": 2.13, "cell's_moment_muB": 2.16, "change_in_the_work_function_eV": -0.02, "atoms_around_the_adatom_A": "Co 0.00 0.00 0.00; Ag -1.50 -1.03 -1.83; Ag 1.50 -1.03 -1.83; Ag -1.45 1.82 -1.33; Ag 1.45 1.82 -1.32; Ag 0.00 -2.74 -0.12; Ag 0.00 0.69 -3.60; Ag -2.88 -2.83 -0.13; Ag 2.88 -2.83 -0.12"}, "saddle along the step's foot": {"energy_over_the_terrace_site_eV": 0.054, "nearest_neighbours_A": "1 Ag at 2.48, 1 Ag at 2.73, 1 Ag at 2.75, 1 Ag at 2.76", "distance_beyond_the_edge's_row_A": 2.48, "height_over_the_edge's_row_A": 0.14, "most_displaced_atom_of_the_slab": "Ag, by 0.25 Å", "adatom's_Bader_charge_e": 0.21, "adatom's_Hirshfeld_moment_muB": 2.16, "cell's_moment_muB": 2.17, "change_in_the_work_function_eV": -0.05, "adatom's_rough_share_of_the_motion_along_the_path": 0.87, "atoms_around_the_adatom_A": "Co 0.00 0.00 0.00; Ag -0.01 -0.65 -2.39; Ag -0.01 2.15 -1.67; Ag 1.41 -2.31 -0.49; Ag -1.42 -2.32 -0.49; Ag 2.88 -0.56 -2.13; Ag -2.89 -0.56 -2.14; Ag 2.86 2.25 -1.74; Ag -2.88 2.24 -1.75"}}, "clean_surface": {"work_function_eV": {"r²SCAN+rVV10": 4.22, "PBEsol": 4.33, "RPBE": 3.98}}, "free_atom": {"moment_muB": {"r²SCAN+rVV10": 3.0, "PBEsol": 3.0, "RPBE": 3.0}}, "run_times": ["r²SCAN+rVV10 relaxation of a bulk metal in the DFT code (1 atoms): 8 s on 8 vCPUs (AMD EPYC).", "r²SCAN+rVV10 relaxation of a clean slab (80 atoms): 482 s on 16 vCPUs (AMD EPYC).", "search for sites and paths on the learned potential PET-OMat-S v1.0.0 (81 atoms): 163 s on 8 vCPUs (Intel Xeon).", "r²SCAN+rVV10 single points that steer the search in the DFT code, 7 runs (81 atoms): 999 to 3,662 s each on 16 vCPUs (AMD EPYC, Intel Xeon).", "search for sites and paths on the learned potential PET-OMat-S v1.0.0, corrected to the DFT points so far, 2 runs (81 atoms): 248 to 325 s each on 8 vCPUs (Intel Xeon).", "r²SCAN+rVV10 points that settle a minimum, and its search for lower states, in the DFT code, 3 runs (81 atoms): 833 to 3,358 s each on 16 vCPUs (AMD EPYC, Intel Xeon).", "r²SCAN+rVV10 points that settle a saddle, and its search for lower states, in the DFT code, 4 runs (81 atoms): 1,990 to 4,852 s each on 16 vCPUs (AMD EPYC, Intel Xeon).", "r²SCAN+rVV10 single point of a clean slab, with the search for lower states, in the DFT code (80 atoms): 968 s on 16 vCPUs (AMD EPYC).", "r²SCAN+rVV10 states of a free atom in the DFT code (1 atoms): 152 s on 8 vCPUs (AMD EPYC).", "r²SCAN+rVV10 single points for the adatom's vibrations in the DFT code, 6 runs (81 atoms): 1,967 to 6,253 s each on 16 vCPUs (AMD EPYC, AMD EPYC 9755, Intel Xeon).", "PBEsol relaxation of a bulk metal in the DFT code (1 atoms): 8 s on 8 vCPUs (AMD EPYC).", "PBEsol relaxation of a clean slab, 2 runs (80 atoms): 33 to 220 s each on 16 vCPUs (AMD EPYC).", "PBEsol single point of a clean slab, with the search for lower states, in the DFT code (80 atoms): 230 s on 16 vCPUs (AMD EPYC).", "PBEsol states of a free atom in the DFT code (1 atoms): 26 s on 8 vCPUs (AMD EPYC).", "PBEsol points that settle a minimum, and its search for lower states, in the DFT code, 3 runs (81 atoms): 800 to 4,108 s each on 16 vCPUs (AMD EPYC, Intel Xeon).", "PBEsol points that settle a saddle, and its search for lower states, in the DFT code, 4 runs (81 atoms): 721 to 1,733 s each on 16 vCPUs (AMD EPYC).", "RPBE relaxation of a bulk metal in the DFT code (1 atoms): 8 s on 8 vCPUs (AMD EPYC).", "RPBE relaxation of a clean slab, 2 runs (80 atoms): 33 to 305 s each on 16 vCPUs (AMD EPYC).", "RPBE single point of a clean slab, with the search for lower states, in the DFT code (80 atoms): 247 s on 16 vCPUs (AMD EPYC).", "RPBE states of a free atom in the DFT code (1 atoms): 30 s on 8 vCPUs (AMD EPYC).", "RPBE points that settle a minimum, and its search for lower states, in the DFT code, 3 runs (81 atoms): 795 to 1,522 s each on 16 vCPUs (AMD EPYC, Intel Xeon).", "RPBE points that settle a saddle, and its search for lower states, in the DFT code, 4 runs (81 atoms): 1,156 to 2,081 s each on 16 vCPUs (AMD EPYC, Intel Xeon)."]}